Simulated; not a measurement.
{"formula": "La2GeP", "space_group": "Cmcm", "property": "optical response and colour of a metal", "method": {"name": "r²SCAN+rVV10", "program": "dft", "known_error": "In our tests on 21 metals, its reflectance near 633 nm missed the measured one by 4 percentage points in the median, but by 19 to 28 in copper, TiN and AuAl₂, and in an earlier test by 38 in VN."}, "notes": ["The spectrum is that of independent particles, without local fields or spin–orbit coupling. The free electrons' damping isn't calculated, but taken as 0.1 eV. The transitions between bands are smeared by 0.1 eV, and their lifetimes, which would smooth peaks and dips, are left out.", "A reflectance is a flat surface's at normal incidence, and the colour is that of its mirror reflection in daylight. They and ε are means over polarisations. The film is free-standing and has that mean ε, and the sunlight is AM1.5G. The sphere is far smaller than the wavelength, and a value for a range is a mean over photon energy.", "r²SCAN+rVV10 misplaces the f levels of La, so the transitions from or to them are unreliable.", "The lowest plasmon is taken as the first energy at which ε₁ rises through zero with an ε₂ under 2, or under 5 if that zero is sharp. The strongest peak of energy loss can lie far higher. Over 8 eV ε₁ often grazes zero, so the plasmon can be many eV wide, and another zero could have counted. Its energy hasn't been tested against measurement."], "values": {"unscreened_plasma_energy_of_free_electrons_eV": 2.26, "least_unscreened_plasma_energy_over_polarisations_eV": 1.72, "polarisation_of_plasmon_and_onset": "along c", "lowest_plasmon_eV": 13.13, "interband_onset_eV": null, "reflectance_percent": {"450 nm": 37, "550 nm": 37, "633 nm": 37, "650 nm": 37}, "permittivity_at_633_nm": {"ε1": 8.5, "ε2": 10}, "interband_ε2": {"0.5 eV": 17, "0.75 eV": 14, "1 eV": 15, "1.25 eV": 15, "1.5 eV": 11, "2 eV": 10, "3 eV": 12, "5 eV": 7.2}, "colour_CIELAB": {"L*": 67, "a*": -1, "b*": -1, "C*": 1}, "sunlight_absorbed_by_an_opaque_piece_percent": 60, "daylight_through_a_10_nm_film_percent": 37, "width_of_hyperbolic_range_eV": 0.0, "absorption_of_a_small_sphere_in_water_um2_per_um3": {"400 to 700 nm": 12, "700 to 1350 nm": 7.0}, "mean_interband_ε2_from_800_to_2500_nm": 14}, "structure": {"cell": {"a": 4.422, "b": 23.893, "c": 4.16}, "sites": [["La", "4c", 0, 0.0676, 0.25], ["La", "4c", 0, 0.311, 0.25], ["Ge", "4c", 0, 0.4638, 0.25], ["P", "4c", 0, 0.188, 0.25]], "relaxed_in": "r²SCAN+rVV10", "starting_structure": "a calculated one from the Alexandria database"}, "ground_state": {"method": "r²SCAN+rVV10", "program": "dft", "energy_above_hull_meV_per_atom": 6, "magnetic_order": "none"}, "notes_on_the_results": {"notes": ["The free electrons' plasma energy is 2.26 eV (2.1 along a, 1.7 along b and 2.8 along c). The plasmon is given for light polarised along c, where the crystal conducts best. That polarisation's ε₁ first rises through zero at 0.72 eV, but with an ε₂ of 18 that is too damped to count as a plasmon. The lowest zero that is sharp, or has little loss, is the plasmon at 13.13 eV.", "Up to 8 eV, the mean ε₂ of the transitions between bands has local peaks of 17 at 1.1 eV and 13 at 3.7 eV. For light polarised along c, the ε₂ of the transitions between bands is already over 1 at 0.3 eV, the lowest energy that is looked at, so no onset is given. A clear window, in which it stays under 1 just above the plasmon, is looked for only where the plasmon lies under 5 eV.", "At 633 nm, depending on the polarisation, it reflects 34% along a, 36% along b and 40% along c, a contrast of 6 points.", "Between 0.5 and 5 eV, a small sphere of it in water absorbs with its most prominent peak at 1.56 eV, where its cross-section for each volume is 9.7 μm² per μm³ and ε is 2.5 + 11i for the polarisation that absorbs most. By 5 eV that cross-section has risen further, to 67. The sphere's plasmon needs ε₁ near −3.5 and a small ε₂.", "From 5.13 eV to 6.42 eV, ε₁ is negative for one polarisation and positive for another, and that is the widest of several such stretches. But to count as hyperbolic it has to be larger in size than ε₂ in both, and no such range is 0.05 eV wide. Within that stretch it comes nearest at 5.68 eV, where ε is 1.7 + 7.2i along a, 0.38 + 6.9i along b and −0.90 + 6.5i along c."]}, "run_times": {"this_property": ["r²SCAN+rVV10 single point with independent-particle optics (8 atoms, 288 k-points, 109 empty bands): 69 min on 4 vCPUs (AMD EPYC)."]}}